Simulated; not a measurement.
{"formula": "TmFe6Sn6", "space_group": "P6/mmm", "property": "Mössbauer parameters", "of": {"nucleus": "119Sn"}, "method": {"name": "r²SCAN", "program": "our DFT code", "known_error": "In our tests its isomer shifts missed 27 measured ones by 0.12 mm/s on average, and its splittings were typically a quarter off, and too large for tin(II)."}, "notes": ["The parameters are for atoms at rest. Velocities are for the γ ray of 23.87 keV. The splitting has the sign of eQVzz, for the excited level's tabulated quadrupole moment Q of −132 mb (Stone, IAEA, INDC(NDS)-0833, 2021). A site's number counts its element's sites in the structure's order.", "The hyperfine field rests on the calculated magnetic order, leaves out its orbital and dipolar parts, and isn't given as a value. At Sb in Pd₂MnSb it was 15% too large (Phys. Rev. C 13, OSTI 7362589).", "The isomer shift is against CaSnO₃ or SnO₂, from the density at the nucleus by a straight line that is fitted to the measured shifts of 27 sites. How well it ranks similar crystals hasn't been tested. Any hyperfine field from the 4f moments of Tm is left out.", "Spin–orbit coupling is left out, which can move the gradients at and beside Sn. In our tests it moved some heavy elements' by next to nothing, and Bi's in Bi₂Se₃ by over half.", "The gradients are those of the magnetic state, whose order, uneven filling of the orbitals or slight distortion can give a site a gradient or an asymmetry that the structure's symmetry forbids.", "The remaining notes are on the crystal's structure and ground state.", "Tm is calculated as trivalent, with its 4f electrons held in the core, so their moment and levels are left out. Its PAW file is pslibrary's, regenerated with an added f projector that was set by agreement with VASP.", "r²SCAN puts the magnetic metals Cr, Fe and Co too low in energy beside many of their compounds, so one that has been made can seem unstable, most of all where that element is among its competing phases. r²SCAN puts grey tin, the reference for Sn, about 0.1 eV per atom too far below white tin, the metal (against the real difference in Mehl et al., arXiv:2010.07168). So a metal's formation energy can be about 0.1 eV too high for each Sn atom, as our fit to measured intermetallics also finds, with a wide scatter. That changes its energy above the hull only where elemental Sn is a competing phase.", "The ground state's values with spin–orbit coupling are our DFT code's without it, plus the changes that VASP finds in r²SCAN, since our DFT code can't add it with our PAW files that hold 4f electrons in the core.", "r²SCAN can give a metal moments that are too large, or that the real one lacks, and can choose the wrong order."], "structure": {"cell": {"a": 5.402, "c": 8.936}, "sites": [["Tm", "1a", 0, 0, 0], ["Fe", "6i", 0.5, 0, 0.2469], ["Sn", "2c", "1/3", "2/3", 0], ["Sn", "2d", "1/3", "2/3", 0.5], ["Sn", "2e", 0, 0, 0.3354]], "relaxed_in": "r²SCAN", "starting_structure": "a calculated one from the Materials Project"}, "values": {"sites": {"Sn1": {"isomer_shift_mm_per_s": 1.61, "quadrupole_splitting_mm_per_s": 1.13, "Vzz_1e21_V_per_m2": -13.6, "asymmetry": 0, "Vzz_axis": "along c", "contact_hyperfine_field_T": null}, "Sn2": {"isomer_shift_mm_per_s": 1.86, "quadrupole_splitting_mm_per_s": 1.73, "Vzz_1e21_V_per_m2": -20.9, "asymmetry": 0, "Vzz_axis": "along c", "contact_hyperfine_field_T": null}, "Sn3": {"isomer_shift_mm_per_s": 1.82, "quadrupole_splitting_mm_per_s": 0.33, "Vzz_1e21_V_per_m2": -3.99, "asymmetry": 0, "Vzz_axis": "along c (along its bonds to Sn and Tm)", "contact_hyperfine_field_T": null}}, "mean_isomer_shift_mm_per_s": 1.77}, "ground_state": {"method": "r²SCAN", "program": "our DFT code", "energy_above_hull_meV_per_atom": 61, "magnetic_order_without_4f_moments": "antiferromagnetic"}, "notes_on_the_results": {"notes": ["At Sn1 the calculation gives a contact hyperfine field of zero.", "At Sn2 the calculation gives a contact hyperfine field of zero.", "At Sn3 the calculation gives a contact hyperfine field of size 52.9 T.", "By Löwdin's projections, Sn1's valence shell holds 1.35 s and 3.14 p electrons, of which the p orbital along the axis of Vzz holds 1.18 electrons, and the two across it 0.98 each on average; Sn2's valence shell holds 1.48 s and 2.86 p electrons, of which the p orbital along the axis of Vzz holds 1.17 electrons, and the two across it 0.84 each on average; Sn3's valence shell holds 1.46 s and 3.03 p electrons, of which the p orbital along the axis of Vzz holds 1.00 electrons, and the two across it 1.02 each on average. These counts move charge from anions to cations, so they compare only between sites with like neighbours, and to about 0.03 electron. In our tests such counts followed large changes of a gradient, but not always those of about 10%. In a few test crystals an s electron was worth about +3.6 mm/s of shift, and a p electron −0.4."]}, "run_times": {"this_property": ["Our DFT code, r²SCAN single point with electric field gradients, 2 runs (13 atoms, spin-polarised): 67 s (1,008 k-points) and 76 s (486 k-points) on 16 vCPUs.", "Our DFT code, r²SCAN single point (13 atoms, 486 k-points, spin-polarised): 51 s on 16 vCPUs (AMD EPYC).", "Together these used 52 vCPU-minutes."]}}